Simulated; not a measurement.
{"formula": "Mg4AuSn3", "space_group": "P4/mmm", "property": "optical response and colour of a metal", "method": {"name": "r²SCAN", "program": "dft", "known_error": "In our tests on 21 metals, its reflectance near 633 nm missed the measured one by 4 percentage points in the median, but by 19 to 28 in copper, TiN and AuAl₂, and in an earlier test by 38 in VN."}, "notes": ["The spectrum is that of independent particles, without local fields or spin–orbit coupling. The free electrons' damping isn't calculated, but taken as 0.1 eV. The transitions between bands are smeared by 0.1 eV, and their lifetimes, which would smooth peaks and dips, are left out.", "A reflectance is a flat surface's at normal incidence, and the colour is that of its mirror reflection in daylight. They and ε are means over polarisations. The film is free-standing and has that mean ε, and the sunlight is AM1.5G. The sphere is far smaller than the wavelength, and a value for a range is a mean over photon energy. The dip is the lowest clear local minimum from 390 to 750 nm, and its place is only rough.", "The lowest plasmon is taken as the first energy at which ε₁ rises through zero with an ε₂ under 2, or under 5 if that zero is sharp. The strongest peak of energy loss can lie far higher. Over 8 eV ε₁ often grazes zero, so the plasmon can be many eV wide, and another zero could have counted. Its energy hasn't been tested against measurement.", "The remaining notes are on the crystal's structure and ground state.", "r²SCAN puts grey tin, the reference for Sn, about 0.1 eV per atom too far below white tin, the metal (against the real difference in Mehl et al., arXiv:2010.07168). So a metal's formation energy can be about 0.1 eV too high for each Sn atom, as our fit to measured intermetallics also finds, with a wide scatter. That changes its energy above the hull only where elemental Sn is a competing phase."], "values": {"unscreened_plasma_energy_of_free_electrons_eV": 8.79, "least_unscreened_plasma_energy_over_polarisations_eV": 6.13, "polarisation_of_plasmon_and_onset": "across c", "lowest_plasmon_eV": 12.78, "interband_onset_eV": null, "reflectance_percent": {"450 nm": 79, "550 nm": 78, "633 nm": 82, "650 nm": 84}, "permittivity_at_633_nm": {"ε1": -25, "ε2": 15}, "dip_in_reflectance": {"wavelength_nm": 510, "reflectance_percent": 73}, "interband_ε2": {"0.5 eV": 45, "0.75 eV": 34, "1 eV": 28, "1.25 eV": 30, "1.5 eV": 22, "2 eV": 14, "3 eV": 8.2, "5 eV": 3.0}, "plasmonic_quality_−ε1/ε2_at_633_nm": 1.6, "colour_CIELAB": {"L*": 91, "a*": 3, "b*": 1, "C*": 3}, "sunlight_absorbed_by_an_opaque_piece_percent": 17, "daylight_through_a_10_nm_film_percent": 22, "width_of_hyperbolic_range_eV": 0.0, "absorption_of_a_small_sphere_in_water_um2_per_um3": {"400 to 700 nm": 10, "700 to 1350 nm": 1.2}, "mean_interband_ε2_from_800_to_2500_nm": 31}, "structure": {"cell": {"a": 3.259, "c": 16.568}, "sites": [["Mg", "2g", 0, 0, 0.098], ["Mg", "2g", 0, 0, 0.3681], ["Au", "1c", 0.5, 0.5, 0], ["Sn", "1d", 0.5, 0.5, 0.5], ["Sn", "2h", 0.5, 0.5, 0.236]], "relaxed_in": "r²SCAN", "starting_structure": "a calculated one from the Alexandria database"}, "ground_state": {"method": "r²SCAN", "program": "dft", "energy_above_hull_meV_per_atom": 116, "magnetic_order": "none"}, "notes_on_the_results": {"notes": ["The free electrons' plasma energy is 8.79 eV (9.9 across c and 6.1 along c). The plasmon is given for light polarised across c, where the crystal conducts best. With the transitions between bands, the lowest plasmon lies at 12.78 eV, where that polarisation's ε₁ rises through zero and ε₂, with the free electrons' part, is 0.38.", "Up to 8 eV, the mean ε₂ of the transitions between bands has local peaks of 9.9 at 3.6 eV and 3.6 at 4.8 eV. For light polarised across c, the ε₂ of the transitions between bands is already over 1 at 0.3 eV, the lowest energy that is looked at, so no onset is given. A clear window, in which it stays under 1 just above the plasmon, is looked for only where the plasmon lies under 5 eV.", "Between 0.5 and 5 eV, a small sphere of it in water absorbs with its most prominent peak at 4.53 eV, where its cross-section for each volume is 100 μm² per μm³ and ε is −4.3 + 2.4i for the polarisation that absorbs most. The sphere's plasmon needs ε₁ near −3.5 and a small ε₂.", "From 0.86 eV to 1.20 eV, ε₁ is negative for one polarisation and positive for another. But to count as hyperbolic it has to be larger in size than ε₂ in both, and no such range is 0.05 eV wide. Within that stretch it comes nearest at 0.92 eV, where ε is −134 + 31i across c and 11 + 44i along c."]}, "run_times": {"this_property": ["r²SCAN single point with independent-particle optics (8 atoms, 507 k-points, 51 empty bands): 18 min on 4 vCPUs (Intel Xeon)."]}}